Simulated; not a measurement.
{"formula": "Na2BaS2", "space_group": "P-3m1", "property": "effective masses", "method": {"name": "r²SCAN+rVV10 without spin–orbit coupling or phonons, as the bare bands' conductivity masses, averaged over each edge's carriers at 300 K", "program": "The DFT code and BoltzTraP2 26.3.1", "known_error": "In our tests against HSE06 with spin–orbit coupling, r²SCAN's mean masses were 8% off for the electrons of 12 semiconductors and 13% off for the holes of nine, which were mostly too light."}, "notes": ["A carrier's mass is the harmonic mean over directions.", "The distance to the next band is the least at one k-point, among the states within 0.1 eV of the edge.", "Spin–orbit coupling splits a degenerate valence top, and can make the holes' density-of-states mass lighter.", "The remaining notes are on the crystal's structure and ground state.", "The gap in r²SCAN+rVV10 is typically 20 to 30% too narrow, by our tests."], "caution": "Some of these results are doubtful; see the notes after them.", "structure": {"cell": {"a": 4.553, "c": 7.428}, "sites": [["Na", "2d", "1/3", "2/3", 0.3759], ["Ba", "1a", 0, 0, 0], ["S", "2d", "1/3", "2/3", 0.7551]], "relaxed_in": "r²SCAN+rVV10", "starting_structure": "a calculated one from the Open Quantum Materials Database"}, "values": {"electron_mass_mₑ": 0.68, "electron_masses_by_direction_mₑ": {"in the ab plane": 0.54, "along c": 1.5}, "electron_density_of_states_mass_mₑ": 1.8, "effective_density_of_conduction_states_at_300_K_per_cm3": 5.8e+19, "conduction_bottom_at": "M", "distance_to_the_next_conduction_band_eV": 1.47, "hole_mass_mₑ": 2.4, "hole_masses_by_direction_mₑ": {"in the ab plane": 2.4, "along c": 2.5}, "hole_density_of_states_mass_mₑ": 7.0, "effective_density_of_valence_states_at_300_K_per_cm3": 4.7e+20, "valence_top_at": "Γ", "distance_to_the_next_valence_band_eV": 0.0}, "ground_state": {"method": "r²SCAN+rVV10", "program": "dft", "energy_above_hull_meV_per_atom": 6, "magnetic_order": "none"}, "notes_on_the_results": {"notes": ["Two bands meet at the valence top, to within 5 meV.", "HSE06 puts the conduction bottom at Γ, so the electrons' masses may differ from these."]}, "run_times": {"this_property": ["r²SCAN+rVV10 single point with band energies, 3 runs (5 atoms, 75 k-points): from 5 s (bands at 1 k-point) to 12 s (bands at 218 k-points) on 4 vCPUs (Intel Xeon), summing to 29 s.", "r²SCAN+rVV10 single point with band energies, 4 runs (5 atoms, 75 k-points): from 6 s (bands at 270 k-points) to 8 s (bands at 320 k-points) on 16 vCPUs (Intel Xeon), summing to 28 s.", "BoltzTraP2, band interpolation and Boltzmann transport (5 atoms, 4 bands, 766 irreducible k-points): 42 s on 4 vCPUs (AMD EPYC).", "Together these used 12 vCPU-minutes."]}}